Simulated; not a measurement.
{"formula": "Ni5AlAs2", "space_group": "Immm", "property": "relaxed structure and formation energy", "method": {"name": "r²SCAN", "program": "dft", "known_error": "On compounds other than oxides and halides in our tests, it missed measured formation enthalpies by 0.06 eV per atom and volumes by 1.6% on average. Its competing phases and elements may have used any of our builds. Put on one zero, their energies agreed within 0.13 meV per atom in nine of ten, but about one magnetic run in fifty ended in another state."}, "notes": ["A learned potential took the relaxation's first steps, and DFT finished it. No distortion of lower symmetry was looked for, except any that an order of spins or orbitals brings, so the crystal may be unstable against one.", "The hull is built from a list of measured and predicted phases of these elements, in the same method. Most of those were relaxed by a learned potential and then loosely by DFT, which in a few left the potential's cell as it was.", "In our tests the cohesive energies of 22 transition metals missed by 0.4 eV per atom on average, and a compound carries its elements' errors in proportion.", "The states at the Fermi level are averaged over about 0.1 eV.", "A label such as Ni1 counts that element's sites, in the structure's order.", "The formation energy is relative to ferromagnetic fcc Ni, fcc Al and black As (not its usual form).", "Our list of phases has no other structure of this formula, so none was compared."], "structure": {"cell": {"a": 3.622, "b": 5.01, "c": 11.085}, "sites": [["Ni", "2a", 0, 0, 0], ["Ni", "8l", 0, 0.2507, 0.3848], ["Al", "2d", 0.5, 0, 0.5], ["As", "4i", 0, 0, 0.2084]], "relaxed_in": "r²SCAN", "before_relaxation": {"source": "a calculated one from the Alexandria database", "space_group": "Immm", "cell": {"a": 3.655, "b": 5.061, "c": 11.216}, "sites": [["Ni", "2a", 0, 0, 0], ["Ni", "8l", 0, 0.2499, 0.3851], ["Al", "2d", 0.5, 0, 0.5], ["As", "4i", 0, 0, 0.2085]]}}, "values": {"formation_energy_eV_per_atom": -0.316, "energy_above_hull_meV_per_atom": 67, "cohesive_energy_eV_per_atom": 4.39, "band_gap_eV": 0.0, "states_at_fermi_level_per_eV_per_atom": 0.69, "unenhanced_sommerfeld_coefficient_mJ_per_K2_per_mol_of_atoms": 1.63, "density_g_per_cm3": 7.76, "volume_Å3_per_atom": 12.57, "magnetic_order": "none", "dimensions_of_bonding": 3, "is_polar": false, "nearest_neighbours_Å": {"Ni–As": 2.31, "Ni–Al": 2.5}, "neighbours": {"Ni1": "2 As at 2.31 Å, 2 Al at 2.50 Å and 8 Ni at 2.54 Å", "Ni2": "3 As (1 at 2.32 and 2 at 2.43 Å), 5 Ni at 2.50 to 2.55 Å and 2 Al at 2.55 Å", "Al": "10 Ni (2 at 2.50 and 8 at 2.55 Å)", "As": "7 Ni (1 at 2.31, 2 at 2.32 and 4 at 2.43 Å)"}, "shortest_distances_of_other_pairs_Å": {"Al–Al": 3.62}, "lowest_mixture_of_other_formulas": [{"formula": "Ni11As8", "space_group": "P4_12_12", "share_of_atoms": 0.548, "formation_energy_eV_per_atom": -0.309, "structure_is_from": "the Materials Project"}, {"formula": "Ni2Al", "space_group": "Pmma", "share_of_atoms": 0.317, "formation_energy_eV_per_atom": -0.515, "structure_is_by_analogy": true}, {"formula": "Ni5AlAs", "space_group": "P4/mmm", "share_of_atoms": 0.135, "formation_energy_eV_per_atom": -0.369, "structure_is_by_analogy": true}], "energy_above_that_mixture_meV_per_atom": 67}, "notes_on_the_results": {"notes": ["Through its 2 As, Ni1 shares corners with 12 Ni (Ni–As–Ni 65 to 147°). Through its 3 As, Ni2 shares edges with 3 Ni, and corners with 12 Ni (Ni–As–Ni 65 to 147°). That count leaves out Al.", "No lower state came from starting with parallel or opposed spins."]}, "run_times": {"relaxation_and_ground_state": ["The learned potential PET-OMat, first guess at the structure, which DFT may not use (8 atoms): 10 s on 4 vCPUs (AMD EPYC).", "r²SCAN single point, 10 runs (8 atoms): from 10 s (320 k-points, light settings) to 28 s (320 k-points, spin-polarised, light settings) on 4 vCPUs (AMD EPYC), summing to 3.3 min.", "r²SCAN single point (16 atoms, 160 k-points, spin-polarised, light settings): 11 s on 16 vCPUs (AMD EPYC).", "r²SCAN relaxation (8 atoms, 432 k-points, 5 steps): 9 s on 16 vCPUs (AMD EPYC).", "r²SCAN single point with band energies (8 atoms, 480 k-points, bands at 327 k-points): 10 s on 16 vCPUs (AMD EPYC).", "Together these used 22 vCPU-minutes."]}}